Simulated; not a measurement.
{"formula": "Rh2NiSi", "space_group": "Fm-3m", "property": "band gap", "method": {"name": "HSE06, without phonons or spin–orbit coupling", "program": "dft", "known_error": "In our tests HSE06 closed several narrow gaps, of up to 0.3 eV, and an optical one of 0.75 eV. A zero can also be false where the real crystal has a lower symmetry."}, "notes": ["The remaining notes are on the crystal's structure and ground state.", "r²SCAN can give a metal moments that are too large, or that the real one lacks, and can choose the wrong order."], "caution": "The crystal's structure or ground state is in some doubt; see the notes after the results.", "structure": {"cell": {"a": 5.837}, "sites": [["Rh", "8c", 0.25, 0.25, 0.25], ["Ni", "4a", 0, 0, 0], ["Si", "4b", 0.5, 0.5, 0.5]], "relaxed_in": "r²SCAN", "starting_structure": "a calculated one from the Alexandria database"}, "values": {"band_gap_eV": 0.0}, "ground_state": {"method": "r²SCAN", "program": "dft", "energy_above_hull_meV_per_atom": 56, "band_gap_eV": 0.0, "magnetic_order": "antiferromagnetic"}, "notes_on_the_results": {"notes": ["The remaining notes are on the crystal's structure and ground state.", "In its magnetic order, a distortion strains the crystal by up to 1.0% and shifts atoms by up to 0.07 Å, which is averaged out in the structure that is given."]}, "run_times": {"this_property": ["HSE06 single point with band energies (16 atoms, 100 k-points, bands at 8 k-points, spin-polarised): 72 s on 16 vCPUs (AMD EPYC).", "HSE06 single point (16 atoms, 100 k-points, spin-polarised): 54 s on 16 vCPUs (AMD EPYC).", "Together these used 34 vCPU-minutes."]}}